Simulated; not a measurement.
{"formula": "ScZrAgIn", "space_group": "F-43m", "property": "magnetic ground state among collinear orders", "method": {"name": "r²SCAN", "program": "dft", "known_error": "On metals with no moment on V to Ni or in an f shell in our tests, it told rightly whether a magnet has a net moment or is an antiferromagnet in 4 of 7, gave moments to 7 of 18 that have no magnetic order, and made weak magnets' moments several times too large. Its competing phases and elements may have used any of our builds. Put on one zero, their energies agreed within 0.13 meV per atom in nine of ten, but about one magnetic run in fifty ended in another state."}, "notes": ["The moments are spins alone, and a site's is that within a sphere whose radius is about 0.4 of its atom's shortest bond.", "The polarisation is averaged over about 0.1 eV.", "r²SCAN can give a metal moments that are too large, or that the real one lacks, and can choose the wrong order."], "caution": "Some of these results are doubtful; see the notes after them.", "structure": {"cell": {"a": 6.984}, "sites": [["Sc", "4a", 0, 0, 0], ["Zr", "4b", 0.5, 0.5, 0.5], ["Ag", "4c", 0.25, 0.25, 0.25], ["In", "4d", 0.75, 0.75, 0.75]], "relaxed_in": "r²SCAN", "starting_structure": "a calculated one from the Alexandria database"}, "values": {"magnetic_order": "ferromagnetic", "kind_of_order_is_decided_in_this_method": true, "net_moment_μB_per_formula_unit": 1.22, "magnetisation_T": 0.17, "site_moments_μB": {"Sc": 0.34, "Zr": 0.46, "Ag": 0.04, "In": -0.04}, "spin_polarisation_at_fermi_level_percent": 16, "list_of_orders": [{"order": "parallel spins", "energy_meV_per_magnetic_atom": 0}, {"order": "spins opposed in 2/3 of the Zr–Zr pairs at 4.94 Å (0.1 μB on Sc and 0.6 μB on Zr)", "energy_meV_per_magnetic_atom": 13.4}, {"order": "spins opposed in half of the Sc–Zr pairs at 3.49 Å and half of the Zr–Zr pairs at 4.94 Å (0.2 μB on Sc)", "energy_meV_per_magnetic_atom": 32}]}, "ground_state": {"method": "r²SCAN", "program": "dft", "energy_above_hull_meV_per_atom": 85}, "notes_on_the_results": {"notes": ["By their coarse meshes of k-points, the list's energies can be several meV off.", "This is the lowest state found from nine collinear starts. The list's distances and energies, per Sc or Zr atom, are from rougher runs with fewer k-points, on the structure relaxed from parallel spins. With the two compared states relaxed and with the full k-points, the best other state lies 8.9 meV per Sc or Zr atom higher. The list leaves out the state without moments, which lies at +58."]}}